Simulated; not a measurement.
{"molecule": "IrO(OH)", "what": "The cross section and rate for the ionisation of hydroxooxoiridium by electrons, with its polarisability, in the gas", "formula": "HIrO2", "ligands": {"OH": "hydroxo"}, "about": "Each species is calculated as one molecule in vacuum, in its lowest form found. Molecules are chosen to fill series, and some have never been made.", "series": ["The ions of MO(OH), in the gas", "The ions of Ir(O)X, in the gas", "The ions of IrOₙ(OH), in the gas", "The ions of IrO(OH)ₙ, in the gas"], "method": {"structure": "The lowest form found of the neutral, a singlet, from starts that the learned potential OrbMol-v2 proposed. It was relaxed in ωB97X-D3(BJ), in PySCF.", "cross_section": "The binary-encounter-Bethe (BEB) model of Kim and Rudd (Phys. Rev. A 50, 3954), a formula with no fitted constant, on the binding and kinetic energies of Hartree–Fock orbitals from PySCF 2.15.1. Those are in def2-TZVP. The level with the largest share (100%) of the orbital that ωB97X-D3(BJ)'s ion lacks is moved to ωB97M-V's vertical ionisation energy, as is any that lies above that, and the others keep Hartree–Fock's energies, which are often too deep. The rates depend strongly on those levels, so they're rougher than the peak. It's the total over all the ions that a collision gives, but leaves out excitation followed by autoionisation. Orbitals of like energies are listed together. Atoms beyond Ne have that basis uncontracted, and SBKJC core potentials, after Huo and Kim (Chem. Phys. Lett. 319, 576). Ionisation from those cores is left out.", "on_G₀W₀'s_levels": "The same sum, on ωB97X-D3(BJ)'s orbitals in that basis, with their binding energies from PySCF's G₀W₀ (density-fitted, by analytic continuation), and with no level moved. Each estimates a band of the photoelectron spectrum, without spin–orbit coupling, though beyond about 20 eV a real band often breaks up into satellites. Levels that DFT puts deeper than 40 eV only keep DFT's energies, and are marked so. A level's make-up is Löwdin's, in the free atoms' orbitals.", "dipole_and_polarisability": "ωB97M-V without its VV10 term, in PySCF, with all electrons in x2c-TZVPPall and diffuse functions. The polarisability is the electronic part alone, from the dipole in small static fields."}, "checks_against_measurements": ["On 1 measured peak cross section of a transition metal's compound, BEB on Hartree–Fock's levels is off by 0.30 Å² (2.0%), but that is too few to judge. BEB on G₀W₀'s levels is off by 9.7%.", "The rates, and the cross sections away from the peak, aren't checked.", "On 23 measured first photoelectron bands of transition metals' compounds (mostly closed shells), G₀W₀ is off by a mean of 0.25 eV (2.6%) and at most 0.7 eV, which passes the limit of 5% that was set beforehand. Their deeper levels aren't checked.", "On 16 measured polarisabilities (of hydrides, halides, three metallocenes and OsO4), ωB97M-V is off by a mean of 0.31 Å³ (3.6%), which passes the limit of 6% that was set beforehand, as do its trends. It had no case like this one, so this counts as unchecked."], "doubts": ["Some of these results are doubtful; see the notes after them."], "vertical_ionisation_energy_eV": {"ωB97M-V": 9.71, "PBE0-D3(BJ)": 9.66, "r²SCAN-D4": 9.66, "B2GP-PLYP-D3(BJ)": 9.95, "CCSD(T)": 9.72}, "Hartree–Fock_orbitals_[binding_eV,kinetic_eV,electrons]": [[10.3, 39.9, 2, "moved to the ionisation energy"], [12.8, 61.4, 4], [14.2, 58.1, 4], [16.5, 66.2, 2], [16.7, 56.6, 4], [22.3, 57.7, 2], [35.1, 82.9, 2], [37.8, 74.6, 2], [68.9, 60.7, 4], [70.4, 60.1, 2], [117.2, 46.1, 2], [561.3, 794.5, 4]], "BEB_cross_section_Å²": {"10 eV": 0.0347, "12 eV": 0.289, "15 eV": 0.911, "20 eV": 2.48, "30 eV": 4.92, "50 eV": 7.12, "70 eV": 7.79, "100 eV": 7.9, "200 eV": 6.72, "500 eV": 4.19, "1000 eV": 2.6}, "its_peak": {"eV": 89, "Å²": 7.93}, "BEB_rate_coefficient_for_Maxwellian_electrons_m³_per_s": {"kT = 2 eV": {"value": 1.6e-16, "with_the_methods'_highest_and_lowest_ionisation_energies": [1.4e-16, 1.7e-16]}, "kT = 3 eV": {"value": 1.3e-15, "with_the_methods'_highest_and_lowest_ionisation_energies": [1.2e-15, 1.4e-15]}, "kT = 5 eV": {"value": 9e-15, "with_the_methods'_highest_and_lowest_ionisation_energies": [8.7e-15, 9.1e-15]}, "kT = 10 eV": {"value": 4.9e-14, "with_the_methods'_highest_and_lowest_ionisation_energies": [4.8e-14, 5e-14]}}, "on_G₀W₀'s_levels": {"G₀W₀_levels_[binding_eV,kinetic_eV,electrons,make-up]": [[9.5, 37.3, 2, "51% Ir 6s, 34% Ir 5d"], [10.3, 59.6, 4, "99% Ir 5d"], [13.3, 61.4, 4, "96% O 2p"], [14.6, 71.5, 2, "76% O 2p"], [15.3, 55.9, 4, "63% O 2p, 36% Ir 5d"], [20.1, 59.3, 2, "67% O 2p"], [29.9, 84.2, 2, "85% O 2s"], [32.5, 75.7, 2, "73% O 2s"], [61.0, 61.2, 4, "100% Ir 5p", "DFT's"], [63.3, 60.1, 2, "96% Ir 5p", "DFT's"], [105.1, 46.9, 2, "98% Ir 5s", "DFT's"], [525.1, 793.9, 4, "100% O 1s", "DFT's"]], "BEB_cross_section_Å²": {"10 eV": 0.0717, "12 eV": 0.634, "15 eV": 1.67, "20 eV": 3.69, "30 eV": 6.45, "50 eV": 8.82, "70 eV": 9.46, "100 eV": 9.44, "200 eV": 7.88, "500 eV": 4.84, "1000 eV": 2.99}, "its_peak": {"eV": 82, "Å²": 9.54}, "BEB_rate_coefficient_for_Maxwellian_electrons_m³_per_s": {"kT = 2 eV": 3e-16, "kT = 3 eV": 2.3e-15, "kT = 5 eV": 1.4e-14, "kT = 10 eV": 6.7e-14}, "agreement": "Its first level, at 9.47 eV, is 1% below ωB97M-V's vertical ionisation energy without its spin–orbit shift. Its peak is 20% above that on Hartree–Fock's levels, and its rate at kT = 3 eV is 71% above theirs."}, "in_ωB97M-V": {"dipole_moment_D": 3.47, "mean_polarisability_Å³": 6.74}, "atoms_in_ωB97X-D3(BJ)_Å": "Ir 0.000 0.000 0.000; O -0.401 -0.533 -1.508; O 0.321 0.716 1.602; H 0.353 1.248 2.396", "notes_on_the_results": {"doubts": ["In the reference determinant of B2GP-PLYP-D3(BJ), IrO(OH)⁺ at the neutral's structure is a mixture of spins (⟨S²⟩ is 0.98, against 0.75 for a pure doublet), which makes B2GP-PLYP-D3(BJ) less sure."]}, "run_times": ["ωB97X-D3(BJ) relaxations of a neutral species, with its vibrations, and its single points in four functionals and with spin–orbit coupling, and its ions at that structure, its Hartree–Fock orbitals and its dipole in small fields, in PySCF (4 atoms): 564 s on 4 vCPUs (Intel Xeon).", "a repeat of a neutral's Hartree–Fock orbitals, in PySCF (4 atoms): 13 s on 16 vCPUs (AMD EPYC).", "ωB97X-D3(BJ) single points of a neutral and its cation, with the neutral's Hartree–Fock orbitals and G0W0 levels, in PySCF (4 atoms): 23 s on 4 vCPUs (AMD EPYC)."]}